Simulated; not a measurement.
{"formula": "Cs3KAu2H6", "space_group": "P-3m1", "property": "Mössbauer parameters", "of": {"nucleus": "197Au"}, "method": {"name": "r²SCAN+rVV10", "program": "dft", "known_error": "Those of linear gold(I) were 11 to 38% too small, and those of square-planar gold(III) up to 1.9 mm/s off, most of all where the measured one is near zero."}, "notes": ["Spin–orbit coupling is left out, which can move the gradients at and beside Au. In our tests it moved some heavy elements' by next to nothing, and Bi's in Bi₂Se₃ by over half.", "The line was fitted to shifts from −1.47 to +2.45 mm/s, so one outside that range may be further off.", "The remaining notes are on the crystal's structure and ground state.", "The gap in r²SCAN+rVV10 is typically 20 to 30% too narrow, by our tests."], "structure": {"cell": {"a": 6.666, "c": 7.346}, "sites": [["Cs", "1a", 0, 0, 0], ["Cs", "2d", "1/3", "2/3", 0.2592], ["K", "1b", 0, 0, 0.5], ["Au", "2d", "1/3", "2/3", 0.7293], ["H", "6i", 0.1847, 0.8153, 0.7256]], "relaxed_in": "r²SCAN+rVV10", "starting_structure": "a calculated one from the Alexandria database"}, "values": {"sites": {"Au": {"isomer_shift_mm_per_s": null, "quadrupole_splitting_mm_per_s": 10.36, "Vzz_1e21_V_per_m2": 97.7, "asymmetry": 0, "Vzz_axis": "along c"}}}, "ground_state": {"method": "r²SCAN+rVV10", "program": "dft", "energy_above_hull_meV_per_atom": 51, "magnetic_order": "none"}, "notes_on_the_results": {"notes": ["The parameters are for atoms at rest. Velocities are for the γ ray of 77.3 keV. The splitting has the sign of eQVzz, for the ground level's tabulated quadrupole moment Q of +547 mb (Stone, IAEA, INDC(NDS)-0833, 2021).", "At Au the isomer shift comes out as +2.46 mm/s.", "By Löwdin's projections in the DFT code, Au's d orbitals hold 9.66 electrons, and dxy + dx²−y² − (dxz + dyz)/2 − dz² is −0.04, with z along the axis of Vzz. These counts move charge from anions to cations, so they compare only between sites with like neighbours, and to about 0.03 electron. A positive imbalance makes Vzz more positive, but uneven p orbitals, which aren't counted, often outweigh it.", "The isomer shift is against a source in Pt, from the density at the nucleus by a straight line that is fitted to the measured shifts of 12 sites. It misses those by nearly a fifth of their range, so the shift isn't given as a value."]}, "run_times": {"this_property": ["r²SCAN+rVV10 single point with electric field gradients (12 atoms, 144 k-points): 20 s on 4 vCPUs (Intel Xeon).", "r²SCAN+rVV10 single point (12 atoms, 144 k-points): 19 s on 4 vCPUs (Intel Xeon).", "Together these used 2.6 vCPU-minutes."]}}